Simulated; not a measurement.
{"formula": "YFe12B6", "space_group": "R-3m", "property": "magnetic ground state among collinear orders", "method": {"name": "r²SCAN", "program": "dft", "known_error": "On metals of V to Ni other than oxides and halides in our tests, it told rightly whether a magnet has a net moment or is an antiferromagnet in 82 of 96, made strong magnets' net moments 14% too large on average, and gave moments to 13 of 22 that have no magnetic order. Its competing phases and elements may have used any of our builds. Put on one zero, their energies agreed within 0.13 meV per atom in nine of ten, but about one magnetic run in fifty ended in another state."}, "notes": ["The moments are spins alone, and a site's is that within a sphere whose radius is about 0.4 of its atom's shortest bond.", "A label such as Fe1 counts that element's sites, in the structure's order.", "Moments that are too large can reverse the polarisation's sign, as they do in iron.", "r²SCAN puts the magnetic metals Cr, Fe and Co too low in energy beside many of their compounds, so one that has been made can seem unstable, most of all where that element is among its competing phases.", "In our tests r²SCAN made most magnetic metals' net moments too large, a few by over half. A weak moment can be several times too large, and even a large one may not be real."], "caution": "Some of these results are doubtful; see the notes after them.", "structure": {"cell": {"a": 9.622, "c": 7.418}, "sites": [["Y", "3a", 0, 0, 0], ["Fe", "18g", 0.3749, 0, 0.5], ["Fe", "18h", 0.0892, 0.9108, 0.3593], ["B", "18h", 0.1548, 0.8452, 0.6083]], "relaxed_in": "r²SCAN", "starting_structure": "a calculated one from the Alexandria database"}, "values": {"magnetic_order": "ferromagnetic", "kind_of_order_is_decided_in_this_method": true, "net_moment_μB_per_formula_unit": 25.85, "magnetisation_T": 1.52, "site_moments_μB": {"Y": -0.2, "Fe1": 1.95, "Fe2": 2.6, "B": -0.19}, "spin_polarisation_at_fermi_level_percent": -33, "list_of_orders": [{"order": "parallel spins", "energy_meV_per_magnetic_atom": 0}, {"order": "spins opposed in none of the Fe1–Fe1 pairs at 2.41 Å, none of the Fe1–Fe2 pairs at 2.49 Å, all of the Fe1–Fe1 pairs at 2.57 Å and all of the Fe2–Fe2 pairs at 4.34 Å", "energy_meV_per_magnetic_atom": 143}, {"order": "spins opposed in all of the Fe1–Fe1 pairs at 2.41 Å, half of the Fe1–Fe2 pairs at 2.49 Å, none of the Fe1–Fe1 pairs at 2.57 Å and none of the Fe2–Fe2 pairs at 4.34 Å", "energy_meV_per_magnetic_atom": 171}]}, "ground_state": {"method": "r²SCAN", "program": "dft", "energy_above_hull_meV_per_atom": 73}, "notes_on_the_results": {"notes": ["By their coarse meshes of k-points, the list's energies can be several meV off.", "The polarisation is averaged over about 0.1 eV, and is negative since it favours the minority spin.", "This is the lowest state found from 15 collinear starts. The list's distances and energies, per Fe, are from rougher runs with fewer k-points, on the structure relaxed from parallel spins. With the two compared states relaxed and with the full k-points, the best other state (spins opposed in none of the Fe1–Fe1 pairs at 2.41 Å, all of Fe1–Fe2 at 2.49 Å, all of Fe1–Fe1 at 2.57 Å and all of Fe2–Fe2 at 4.34 Å) lies 121 meV per Fe higher. The list leaves out further states, from +173 up.", "The best other state, which lay at +177 meV per Fe in the rougher runs, has relaxed into a structure that differs from the ground state's by a strain of up to 3.2% and shifts of up to 0.15 Å. A start with parallel spins that is relaxed from there reaches no clearly lower form."]}}